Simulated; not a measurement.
{"formula": "Sc3AlN2", "space_group": "P6_3/mmc", "property": "phonon spectrum", "method": {"name": "harmonic phonons by finite displacements in r²SCAN", "program": "The DFT code for the forces and phonopy 4.13 for the interpolation, with our own scripts for the force constants and sums", "known_error": "In our tests on crystals that r²SCAN makes metals without moments, the entropy at 298 K was typically 2% from the measured one and at worst 13% too low (13 crystals), the highest optical frequency at Γ, without any longitudinal shift, typically 4% and at worst 14% (14), and the zone's boundary wasn't tested."}, "notes": ["The force constants are from frozen waves at 8 distinct wavevectors, on a superlattice that is at least 12 Å across. The softest waves were calculated again with more k-points.", "The electrons are smeared by 0.15 eV, which weakens any anomaly that comes from the Fermi surface.", "The sums over the modes are given whether or not the crystal survives to each temperature, and leave out anharmonicity, thermal expansion and the electrons' part.", "The k-points can move a metal's low modes far: in our tests a denser mesh raised one by half in one metal, and made a large imaginary one real in another.", "An instability that the Fermi surface causes between the calculated wavevectors could be missed, as could a weak one to a uniform strain.", "The Debye temperature is that of a Debye spectrum with the same mean frequency, and can lie far from the usual one, which rests on the sound waves.", "The dispersion's lines are in the reciprocal axes of the conventional cell, and run from Γ up to the wave that doubles the primitive cell. A point with * is interpolated, which is least sure for the lowest branches, and can make a real mode imaginary."], "values": {"has_imaginary_modes": false, "highest_frequency_cm-1": 580, "optical_frequencies_at_gamma_cm-1": [67, 67, 112, 112, 114, 156, 156, 157, 157, 182, 182, 185, 230, 230, 231, 231, 260, 280, 331, 388, 399, 422, 435, 456, 456, 456, 456, 468, 468, 468, 468, 552, 566], "frequencies_at_zone_boundary_cm-1": {"A": [42, 42, 42, 42, 71, 71, 131, 131, 131, 131, 175, 175, 175, 175, 218, 218, 231, 231, 231, 231, 312, 312, 395, 395, 427, 427, 456, 456, 456, 456, 468, 468, 468, 468, 559, 559], "M": [103, 105, 117, 118, 224, 227, 231, 232, 240, 244, 245, 256, 263, 263, 264, 265, 288, 292, 334, 335, 335, 336, 384, 386, 457, 459, 463, 465, 466, 466, 468, 469, 541, 541, 579, 580], "L": [104, 104, 117, 117, 227, 227, 229, 229, 242, 242, 252, 252, 262, 262, 265, 265, 290, 290, 333, 333, 336, 336, 385, 385, 458, 458, 464, 464, 466, 466, 469, 469, 541, 541, 580, 580]}, "dispersion_cm-1": {"(ζ, 0, 0)": {"ζ = 0": [0, 0, 0, 67, 67, 112, 112, 114, 156, 156, 157, 157, 182, 182, 185, 230, 230, 231, 231, 260, 280, 331, 388, 399, 422, 435, 456, 456, 456, 456, 468, 468, 468, 468, 552, 566], "ζ = 1/4": [113, 123, 130, 132, 147, 165, 179, 184, 188, 199, 208, 215, 238, 248, 250, 256, 261, 269, 277, 299, 304, 326, 362, 367, 437, 437, 458, 459, 470, 472, 472, 473, 510, 512, 536, 537], "ζ = 1/2": [103, 105, 117, 118, 224, 227, 231, 232, 240, 244, 245, 256, 263, 263, 264, 265, 288, 292, 334, 335, 335, 336, 384, 386, 457, 459, 463, 465, 466, 466, 468, 469, 541, 541, 579, 580]}, "(ζ, ζ, 0)": {"ζ = 0": [0, 0, 0, 67, 67, 112, 112, 114, 156, 156, 157, 157, 182, 182, 185, 230, 230, 231, 231, 260, 280, 331, 388, 399, 422, 435, 456, 456, 456, 456, 468, 468, 468, 468, 552, 566], "ζ = 1/3*": [98, 98, 169, 169, 239, 246, 251, 251, 251, 251, 261, 276, 288, 288, 288, 291, 291, 298, 321, 323, 342, 342, 343, 343, 456, 456, 457, 457, 489, 491, 528, 528, 529, 529, 538, 538], "ζ = 1/2": [103, 105, 117, 118, 224, 227, 231, 232, 240, 244, 245, 256, 263, 263, 264, 265, 288, 292, 334, 335, 335, 336, 384, 386, 457, 459, 463, 465, 466, 466, 468, 469, 541, 541, 579, 580]}, "(0, 0, ζ)": {"ζ = 0": [0, 0, 0, 67, 67, 112, 112, 114, 156, 156, 157, 157, 182, 182, 185, 230, 230, 231, 231, 260, 280, 331, 388, 399, 422, 435, 456, 456, 456, 456, 468, 468, 468, 468, 552, 566], "ζ = 1/4*": [21, 21, 36, 59, 59, 100, 118, 118, 145, 145, 167, 167, 180, 180, 196, 230, 230, 231, 231, 243, 294, 326, 390, 398, 423, 433, 456, 456, 456, 456, 468, 468, 468, 468, 554, 564], "ζ = 1/2": [42, 42, 42, 42, 71, 71, 131, 131, 131, 131, 175, 175, 175, 175, 218, 218, 231, 231, 231, 231, 312, 312, 395, 395, 427, 427, 456, 456, 456, 456, 468, 468, 468, 468, 559, 559]}}, "density_of_states": {"bin_width_cm-1": 40, "percent_of_modes": [0, 0, 6, 6, 5, 12, 15, 9, 8, 4, 2, 17, 5, 8, 1]}, "mean_frequency_cm-1": 323, "mean_frequency_by_element_cm-1": {"Sc": 270, "Al": 182, "N": 473}, "debye_temperature_of_the_mean_frequency_K": 619, "widest_gap_cm-1": 23, "branch_groups": [{"branches": 24, "range_cm-1": [0, 399], "kinetic_energy_percent": {"Sc": 72, "Al": 25}}, {"branches": 12, "range_cm-1": [422, 580], "kinetic_energy_percent": {"N": 93}}], "zero_point_energy_meV_per_atom": 60.1, "vibrational_free_energy_meV_per_atom": {"50 K": 60, "100 K": 59, "200 K": 51, "298 K": 35, "600 K": -51, "1000 K": -222}, "vibrational_entropy_J_per_K_mol_atoms": {"50 K": 0.7, "100 K": 3.6, "200 K": 11.8, "298 K": 19.1, "600 K": 34.6, "1000 K": 46.9}, "isochoric_heat_capacity_J_per_K_mol_atoms": {"50 K": 1.9, "100 K": 7.5, "200 K": 16.2, "298 K": 20.1, "600 K": 23.6, "1000 K": 24.4}, "isochoric_specific_heat_at_298_K_J_per_g_K": 0.635, "mean_on_site_force_constant_N_per_m": {"Sc": 209, "Al": 62, "N": 189}, "rms_displacement_along_one_axis_at_298_K_Å": {"Sc": 0.06, "Al": 0.115, "N": 0.065}, "rms_displacement_along_one_axis_at_0_K_Å": {"Sc": 0.039, "Al": 0.064, "N": 0.052}, "rms_displacement_by_axis_at_298_K_Å": {"Sc": {"c": 0.062, "perpendicular to c": 0.059}, "Al": {"c": 0.069, "perpendicular to c": 0.132}, "N": {"c": 0.068, "perpendicular to c": 0.063}}}, "structure": {"cell": {"a": 3.196, "c": 19.712}, "sites": [["Sc", "2a", 0, 0, 0], ["Sc", "4f", "1/3", "2/3", 0.1271], ["Al", "2b", 0, 0, 0.25], ["N", "4f", "1/3", "2/3", 0.5678]], "relaxed_in": "r²SCAN", "starting_structure": "a calculated one from the Open Quantum Materials Database"}, "ground_state": {"method": "r²SCAN", "program": "dft", "energy_above_hull_meV_per_atom": 59, "magnetic_order": "none"}, "notes_on_the_results": {"notes": ["The zone's boundary is listed only where a wave doubles the cell. The softest mode there has 74% of its kinetic energy on Sc, 15% on N and 11% on Al, and moves the atoms mostly perpendicular to c."]}, "run_times": {"this_property": ["r²SCAN single point, 10 runs (12 atoms): from 16 s to 5.0 min (both of those: 1,024 k-points) on 4 vCPUs, summing to 24 min.", "r²SCAN single point, 34 runs: from 66 s (24 atoms, 512 k-points) to 6.7 min (48 atoms, 256 k-points) on 16 vCPUs, summing to 83 min.", "r²SCAN single point, 8 runs: from 6 s (24 atoms, 512 k-points) to 8 s (48 atoms, 256 k-points) on one H100 GPU, summing to 61 s.", "phonopy, phonon spectrum and thermal properties from given force constants (12 atoms): 2 s on 4 vCPUs (AMD EPYC).", "phonopy, phonon density of states from given force constants (12 atoms): 2 s on 4 vCPUs (AMD EPYC).", "phonopy, phonon dispersion from given force constants (12 atoms): 2 s on 4 vCPUs (AMD EPYC).", "Together these used 24 vCPU-hours and 61 s of an H100."]}}